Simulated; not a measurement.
{"formula": "Cs4KLiGa2F12", "space_group": "R-3m", "property": "Seebeck coefficient against doping and temperature", "of": {"carriers": "electrons"}, "method": {"name": "Boltzmann equation at a constant relaxation time, on r²SCAN's bands with spin–orbit coupling", "program": "The DFT code and BoltzTraP2 26.3.1", "known_error": "In our only tests with gaps over 1 eV in r²SCAN, on three oxides and TiCoSb, whose gaps reach 2.2 eV, it fell short of all 14 measured coefficients, typically by a third. Our checks add no k-points between the lines that a note describes, so a value can occasionally be off by several times what they show, above all where many bands cross near an edge, as in a supercell."}, "notes": ["Each mass is that of one parabolic band with as many electrons and the same conductivity or Seebeck coefficient.", "The values without an axis are for grains of all orientations side by side.", "While one sign of carrier conducts, the coefficient depends on how the relaxation time changes with energy, and not on its length. The second set of values has scattering in proportion to the density of states, which in doped crystals missed measurements by more, nearly always falling short, and sometimes had the wrong sign.", "The highest power factor is sought among the dopings of 10¹⁷ to 10²¹ per cm³ that give the coefficient the carriers' own sign, and leave the Fermi level within 0.5 eV of the gap.", "Doping only moves the Fermi level in the static crystal's bands, which is crude at 10²¹ per cm³. Phonon drag and polarons are left out, and whether the crystal can be so doped or so heated isn't calculated.", "The remaining notes are on the crystal's structure and ground state.", "The gap of a halide in r²SCAN is typically 25 to 35% too narrow, by our tests."], "caution": "Some of these results are doubtful; see the notes after them.", "structure": {"cell": {"a": 6.311, "c": 30.552}, "sites": [["Cs", "6c", 0, 0, 0.1331], ["Cs", "6c", 0, 0, 0.2862], ["K", "3a", 0, 0, 0], ["Li", "3b", 0, 0, 0.5], ["Ga", "6c", 0, 0, 0.416], ["F", "18h", 0.1369, 0.8631, 0.4556], ["F", "18h", 0.143, 0.857, 0.6181]], "relaxed_in": "r²SCAN", "starting_structure": "a calculated one from the Materials Project"}, "values": {"net_doping_per_cm3": [1e+18, 1e+19, 1e+20, 1e+21], "seebeck_coefficient_microvolt_per_K": {"300 K": [-402, -211, -67, null], "600 K": [-492, -296, -123, null], "900 K": [-545, -348, -164, null]}, "seebeck_coefficient_with_scattering_by_density_of_states_microvolt_per_K": {"300 K": [-357, -171, -43, null], "600 K": [-445, -251, -86, null], "900 K": [-496, -300, -121, null]}, "seebeck_coefficient_by_axis_microvolt_per_K": {"a": {"300 K": [-402, -211, -68, null], "600 K": [-492, -297, -123, null], "900 K": [-546, -349, -165, null]}, "c": {"300 K": [-402, -212, -67, null], "600 K": [-492, -296, -122, null], "900 K": [-544, -347, -163, null]}}, "conductivity_over_relaxation_time_1e18_per_ohm_m_s": {"300 K": [0.056, 0.56, 5.4, null], "600 K": [0.055, 0.55, 5.3, null], "900 K": [0.053, 0.53, 5.2, null]}, "conductivity_over_relaxation_time_by_axis_1e18_per_ohm_m_s": {"a": {"300 K": [0.055, 0.55, 5.3, null], "600 K": [0.054, 0.54, 5.2, null], "900 K": [0.052, 0.52, 5.1, null]}, "c": {"300 K": [0.058, 0.58, 5.6, null], "600 K": [0.057, 0.57, 5.5, null], "900 K": [0.055, 0.55, 5.3, null]}}, "fermi_level_above_the_conduction_band_bottom_eV": {"300 K": [-0.05, 0.01, 0.15, null], "600 K": [-0.17, -0.04, 0.14, null], "900 K": [-0.3, -0.11, 0.11, null]}, "conductivity_mass_in_electron_masses": {"300 K": [0.5, 0.5, 0.52, null], "600 K": [0.51, 0.51, 0.53, null], "900 K": [0.53, 0.53, 0.55, null]}, "seebeck_mass_in_electron_masses": {"300 K": [0.49, 0.49, 0.5, null], "600 K": [0.49, 0.5, 0.5, null], "900 K": [0.5, 0.5, 0.5, null]}, "highest_power_factor_over_relaxation_time_1e10_W_per_m_K2_s": {"300 K": 2.9, "600 K": 8.0, "900 K": 14}, "doping_at_that_power_factor_per_cm3": {"300 K": 3e+19, "600 K": 8e+19, "900 K": 1e+20}, "seebeck_coefficient_at_that_power_factor_microvolt_per_K": {"300 K": -131, "600 K": -135, "900 K": -140}, "gap_of_these_bands_eV": 7.35}, "ground_state": {"method": "r²SCAN", "program": "dft", "energy_above_hull_meV_per_atom": 0, "magnetic_order": "none"}, "notes_on_the_results": {"notes": ["The bands have a gap of 7.35 eV, against a gap of 7.35 eV without spin–orbit coupling.", "Within 0.3 eV of their bottom, the conduction bands have minima at Γ (one valley).", "The sums count the calculated bands' states within 1.2 eV of the band edges, with BoltzTraP2's limit on the Fermi function's argument (fd._FD_XMAX) set to 60. For the second set, our script finds the mean squared velocity at each energy in bins of 0.005 meV, on up to eight randomly shifted k-meshes.", "BoltzTraP2 interpolated the bands from 146 k-points that symmetry leaves distinct, and misses further points near the edges by about 1 meV. The crystal's lattice planes lie up to 10.2 Å apart, so each k-point near a band edge was put on a line of 12 across the zone, at right angles to those planes. As a check, the sums were repeated with lines of half as many, and with a Fourier series that is smoother from one line to the next, each time with other random shifts. That changes the given tables of Seebeck coefficients and conductivities by 3% or less, with a coefficient's size taken as at least 86 μV/K and at most 500.", "A null Seebeck coefficient at one doping is where the Fermi level would lie over 0.5 eV beyond the gap, which wasn't calculated."]}, "run_times": {"this_property": ["r²SCAN+SOC single point with band energies, 3 runs (20 atoms, 32 k-points): from 16 s (bands at 16 k-points) to 28 s (bands at 46 k-points) on 16 vCPUs (AMD EPYC), summing to 63 s.", "r²SCAN+SOC single point with band energies (20 atoms, 32 k-points, bands at 92 k-points): 50 s on 16 vCPUs (Intel Xeon).", "BoltzTraP2, band interpolation and Boltzmann transport, 3 runs (20 atoms, 29 bands): from 51 s (106 irreducible k-points) to 53 s (146 irreducible k-points) on 4 vCPUs (AMD EPYC), summing to 2.6 min.", "BoltzTraP2, band interpolation and search for valleys (20 atoms, 29 bands, 60 irreducible k-points): 3 s on 4 vCPUs (Intel Xeon).", "Together these used 41 vCPU-minutes."]}}